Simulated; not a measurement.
{"series": "infrared bands: on α-cristobalite SiO₂(101) with 4.9 single silanols per nm²: first SiMe₃(NMe₂) binds at O–H and loses NMe₂ as HNMe₂; and in this step a precursor of Al displaces the grafted silyl group, which leaves with Me", "what_changes": "the rest of the precursor", "about": "These values are gathered from the members' own records, and the series may have further members that aren't given here. A pair of members is compared in the methods that have both. The methods disagree on it if two put it in opposite orders, each by more than any stated margin, and it's otherwise too close to tell if one is within that margin. Signs are counted likewise. A percentage is null where the mean size is within the margin. Agreement between methods doesn't show that they're right.", "quantities": [{"quantity": "the harmonic wavenumber of the mean C–H stretch of CH₃ on C, after the step, in cm⁻¹", "methods_and_checks": ["Plane-wave PAW DFT on slabs in VASP 6.6.1, with each method's force constants at its own minimum, for the atoms around the named group alone. In the quantity's name, M stands for an added group's central atom, A for one of the face's own atoms other than C, N, O or a chalcogen, and Hal for a halogen. A mean is over r²SCAN+rVV10's modes of that motion, by our code's assignment, whatever their phase or intensity, so neither it nor a highest mode need be where a member's band peaks. The other methods' modes are matched to those. Anharmonicity, which these values lack, lowers a stretch of H by about 4%, or more if it's hydrogen-bonded. Against 27 measured bands of groups on oxides and nitrides, mostly as powders or films, r²SCAN+rVV10's wavenumbers (with anharmonicity for stretches of H, and otherwise harmonic) are a median 1.5% off, or 27 cm⁻¹, with 11 too high. 25 are within 6%, and the worst is 9% off. Of 24 differences of 20 cm⁻¹ or more between like bands, 19 have the right sign, and their median error is 60%. 2 more measured bands couldn't be matched with a calculated one. 1 hadn't finished, and couldn't turn the verdict. That missed our marks, which were a median of 2.5%, nine in ten within 6%, four signs in five, and differences to 50%."], "members": [{"member": "AlMe₂(OiPr) monomer", "r²SCAN+rVV10": 3070.0, "rev-vdW-DF2": 2987.0, "PBEsol": 3004.0}, {"member": "[AlMe₂(OiPr)]₂", "r²SCAN+rVV10": 3075.0, "rev-vdW-DF2": 2993.0, "PBEsol": 3009.0}], "agreement": {"margin": 10.0, "all methods": {"on_each_member's_sign": {"agree": 2, "disagree": 0}, "on_each_pair's_order": {"agree": 0, "disagree": 0, "too_close_to_tell": 1}}, "rev-vdW-DF2 against r²SCAN+rVV10": {"on_each_member's_sign": {"agree": 2, "disagree": 0}, "on_each_pair's_order": {"agree": 0, "disagree": 0, "too_close_to_tell": 1}, "mean_difference": -82.5, "mean_absolute_difference_as_percent_of_the_mean_size": 2.7, "mean_absolute_difference_in_changes_between_members_as_percent_of_their_mean_size": null}, "PBEsol against r²SCAN+rVV10": {"on_each_member's_sign": {"agree": 2, "disagree": 0}, "on_each_pair's_order": {"agree": 0, "disagree": 0, "too_close_to_tell": 1}, "mean_difference": -66.0, "mean_absolute_difference_as_percent_of_the_mean_size": 2.1, "mean_absolute_difference_in_changes_between_members_as_percent_of_their_mean_size": null}}}, {"quantity": "the harmonic wavenumber of the mean C–H stretch of CH on two C and O, after the step, in cm⁻¹", "methods_and_checks": ["Plane-wave PAW DFT on slabs in VASP 6.6.1, with each method's force constants at its own minimum, for the atoms around the named group alone. In the quantity's name, M stands for an added group's central atom, A for one of the face's own atoms other than C, N, O or a chalcogen, and Hal for a halogen. A mean is over r²SCAN+rVV10's modes of that motion, by our code's assignment, whatever their phase or intensity, so neither it nor a highest mode need be where a member's band peaks. The other methods' modes are matched to those. Anharmonicity, which these values lack, lowers a stretch of H by about 4%, or more if it's hydrogen-bonded. Against 27 measured bands of groups on oxides and nitrides, mostly as powders or films, r²SCAN+rVV10's wavenumbers (with anharmonicity for stretches of H, and otherwise harmonic) are a median 1.5% off, or 27 cm⁻¹, with 11 too high. 25 are within 6%, and the worst is 9% off. Of 24 differences of 20 cm⁻¹ or more between like bands, 19 have the right sign, and their median error is 60%. 2 more measured bands couldn't be matched with a calculated one. 1 hadn't finished, and couldn't turn the verdict. That missed our marks, which were a median of 2.5%, nine in ten within 6%, four signs in five, and differences to 50%."], "members": [{"member": "AlMe₂(OiPr) monomer", "r²SCAN+rVV10": 2944.0, "rev-vdW-DF2": 2868.0, "PBEsol": 2887.0}, {"member": "[AlMe₂(OiPr)]₂", "r²SCAN+rVV10": 3015.0, "rev-vdW-DF2": 2939.0, "PBEsol": 2943.0}], "agreement": {"margin": 10.0, "all methods": {"on_each_member's_sign": {"agree": 2, "disagree": 0}, "on_each_pair's_order": {"agree": 1, "disagree": 0}}, "rev-vdW-DF2 against r²SCAN+rVV10": {"on_each_member's_sign": {"agree": 2, "disagree": 0}, "on_each_pair's_order": {"agree": 1, "disagree": 0}, "mean_difference": -76.0, "mean_absolute_difference_as_percent_of_the_mean_size": 2.6, "mean_absolute_difference_in_changes_between_members_as_percent_of_their_mean_size": 0.0}, "PBEsol against r²SCAN+rVV10": {"on_each_member's_sign": {"agree": 2, "disagree": 0}, "on_each_pair's_order": {"agree": 1, "disagree": 0}, "mean_difference": -64.5, "mean_absolute_difference_as_percent_of_the_mean_size": 2.2, "mean_absolute_difference_in_changes_between_members_as_percent_of_their_mean_size": 21.1}}}, {"quantity": "the harmonic wavenumber of the mean C–H stretch of CH₃ on M, after the step, in cm⁻¹", "methods_and_checks": ["Plane-wave PAW DFT on slabs in VASP 6.6.1, with each method's force constants at its own minimum, for the atoms around the named group alone. In the quantity's name, M stands for an added group's central atom, A for one of the face's own atoms other than C, N, O or a chalcogen, and Hal for a halogen. A mean is over r²SCAN+rVV10's modes of that motion, by our code's assignment, whatever their phase or intensity, so neither it nor a highest mode need be where a member's band peaks. The other methods' modes are matched to those. Anharmonicity, which these values lack, lowers a stretch of H by about 4%, or more if it's hydrogen-bonded. Against 27 measured bands of groups on oxides and nitrides, mostly as powders or films, r²SCAN+rVV10's wavenumbers (with anharmonicity for stretches of H, and otherwise harmonic) are a median 1.5% off, or 27 cm⁻¹, with 11 too high. 25 are within 6%, and the worst is 9% off. Of 24 differences of 20 cm⁻¹ or more between like bands, 19 have the right sign, and their median error is 60%. 2 more measured bands couldn't be matched with a calculated one. 1 hadn't finished, and couldn't turn the verdict. That missed our marks, which were a median of 2.5%, nine in ten within 6%, four signs in five, and differences to 50%."], "members": [{"member": "AlMe₂(OiPr) monomer", "note": "Here it's the mean C–H stretch of CH₃ on Al.", "r²SCAN+rVV10": 3052.0, "rev-vdW-DF2": 2974.0, "PBEsol": 2998.0}, {"member": "AlMe₃ monomer", "note": "Here it's the mean C–H stretch of CH₃ on Al.", "r²SCAN+rVV10": 3033.0, "rev-vdW-DF2": 2954.0, "PBEsol": 2977.0}, {"member": "Al₂Me₆", "note": "Here it's the mean C–H stretch of CH₃ on Al. Its own record lists a doubt.", "r²SCAN+rVV10": 3045.0, "rev-vdW-DF2": 2961.0, "PBEsol": 2983.0}, {"member": "[AlMe₂(OiPr)]₂", "note": "Here it's the mean C–H stretch of CH₃ on Al.", "r²SCAN+rVV10": 3044.0, "rev-vdW-DF2": 2963.0, "PBEsol": 2984.0}], "agreement": {"margin": 10.0, "all methods": {"on_each_member's_sign": {"agree": 4, "disagree": 0}, "on_each_pair's_order": {"agree": 1, "disagree": 0, "too_close_to_tell": 5}}, "rev-vdW-DF2 against r²SCAN+rVV10": {"on_each_member's_sign": {"agree": 4, "disagree": 0}, "on_each_pair's_order": {"agree": 1, "disagree": 0, "too_close_to_tell": 5}, "mean_difference": -80.5, "mean_absolute_difference_as_percent_of_the_mean_size": 2.6, "mean_absolute_difference_in_changes_between_members_as_percent_of_their_mean_size": null}, "PBEsol against r²SCAN+rVV10": {"on_each_member's_sign": {"agree": 4, "disagree": 0}, "on_each_pair's_order": {"agree": 1, "disagree": 0, "too_close_to_tell": 5}, "mean_difference": -58.0, "mean_absolute_difference_as_percent_of_the_mean_size": 1.9, "mean_absolute_difference_in_changes_between_members_as_percent_of_their_mean_size": null}}}, {"quantity": "the harmonic wavenumber of the mean umbrella of CH₃ on C, after the step, in cm⁻¹", "methods_and_checks": ["Plane-wave PAW DFT on slabs in VASP 6.6.1, with each method's force constants at its own minimum, for the atoms around the named group alone. In the quantity's name, M stands for an added group's central atom, A for one of the face's own atoms other than C, N, O or a chalcogen, and Hal for a halogen. A mean is over r²SCAN+rVV10's modes of that motion, by our code's assignment, whatever their phase or intensity, so neither it nor a highest mode need be where a member's band peaks. The other methods' modes are matched to those. Anharmonicity, which these values lack, lowers a stretch of H by about 4%, or more if it's hydrogen-bonded. Against 27 measured bands of groups on oxides and nitrides, mostly as powders or films, r²SCAN+rVV10's wavenumbers (with anharmonicity for stretches of H, and otherwise harmonic) are a median 1.5% off, or 27 cm⁻¹, with 11 too high. 25 are within 6%, and the worst is 9% off. Of 24 differences of 20 cm⁻¹ or more between like bands, 19 have the right sign, and their median error is 60%. 2 more measured bands couldn't be matched with a calculated one. 1 hadn't finished, and couldn't turn the verdict. That missed our marks, which were a median of 2.5%, nine in ten within 6%, four signs in five, and differences to 50%."], "members": [{"member": "AlMe₂(OiPr) monomer", "r²SCAN+rVV10": 1387.0, "rev-vdW-DF2": 1351.0, "PBEsol": 1330.0}, {"member": "[AlMe₂(OiPr)]₂", "r²SCAN+rVV10": 1392.0, "rev-vdW-DF2": 1355.0, "PBEsol": 1334.0}], "agreement": {"margin": 10.0, "all methods": {"on_each_member's_sign": {"agree": 2, "disagree": 0}, "on_each_pair's_order": {"agree": 0, "disagree": 0, "too_close_to_tell": 1}}, "rev-vdW-DF2 against r²SCAN+rVV10": {"on_each_member's_sign": {"agree": 2, "disagree": 0}, "on_each_pair's_order": {"agree": 0, "disagree": 0, "too_close_to_tell": 1}, "mean_difference": -36.5, "mean_absolute_difference_as_percent_of_the_mean_size": 2.6, "mean_absolute_difference_in_changes_between_members_as_percent_of_their_mean_size": null}, "PBEsol against r²SCAN+rVV10": {"on_each_member's_sign": {"agree": 2, "disagree": 0}, "on_each_pair's_order": {"agree": 0, "disagree": 0, "too_close_to_tell": 1}, "mean_difference": -57.5, "mean_absolute_difference_as_percent_of_the_mean_size": 4.1, "mean_absolute_difference_in_changes_between_members_as_percent_of_their_mean_size": null}}}, {"quantity": "the harmonic wavenumber of the mean umbrella of CH₃ on M, after the step, in cm⁻¹", "methods_and_checks": ["Plane-wave PAW DFT on slabs in VASP 6.6.1, with each method's force constants at its own minimum, for the atoms around the named group alone. In the quantity's name, M stands for an added group's central atom, A for one of the face's own atoms other than C, N, O or a chalcogen, and Hal for a halogen. A mean is over r²SCAN+rVV10's modes of that motion, by our code's assignment, whatever their phase or intensity, so neither it nor a highest mode need be where a member's band peaks. The other methods' modes are matched to those. Anharmonicity, which these values lack, lowers a stretch of H by about 4%, or more if it's hydrogen-bonded. Against 27 measured bands of groups on oxides and nitrides, mostly as powders or films, r²SCAN+rVV10's wavenumbers (with anharmonicity for stretches of H, and otherwise harmonic) are a median 1.5% off, or 27 cm⁻¹, with 11 too high. 25 are within 6%, and the worst is 9% off. Of 24 differences of 20 cm⁻¹ or more between like bands, 19 have the right sign, and their median error is 60%. 2 more measured bands couldn't be matched with a calculated one. 1 hadn't finished, and couldn't turn the verdict. That missed our marks, which were a median of 2.5%, nine in ten within 6%, four signs in five, and differences to 50%."], "members": [{"member": "AlMe₂(OiPr) monomer", "note": "Here it's the mean umbrella of CH₃ on Al.", "r²SCAN+rVV10": 1224.0, "rev-vdW-DF2": 1199.0, "PBEsol": 1171.0}, {"member": "AlMe₃ monomer", "note": "Here it's the mean umbrella of CH₃ on Al.", "r²SCAN+rVV10": 1210.0, "rev-vdW-DF2": 1184.0, "PBEsol": 1153.0}, {"member": "Al₂Me₆", "note": "Here it's the mean umbrella of CH₃ on Al. Its own record lists a doubt.", "r²SCAN+rVV10": 1204.0, "rev-vdW-DF2": 1178.0, "PBEsol": 1149.0}, {"member": "[AlMe₂(OiPr)]₂", "note": "Here it's the mean umbrella of CH₃ on Al.", "r²SCAN+rVV10": 1206.0, "rev-vdW-DF2": 1184.0, "PBEsol": 1151.0}], "agreement": {"margin": 10.0, "all methods": {"on_each_member's_sign": {"agree": 4, "disagree": 0}, "on_each_pair's_order": {"agree": 3, "disagree": 0, "too_close_to_tell": 3}}, "rev-vdW-DF2 against r²SCAN+rVV10": {"on_each_member's_sign": {"agree": 4, "disagree": 0}, "on_each_pair's_order": {"agree": 3, "disagree": 0, "too_close_to_tell": 3}, "mean_difference": -24.8, "mean_absolute_difference_as_percent_of_the_mean_size": 2.0, "mean_absolute_difference_in_changes_between_members_as_percent_of_their_mean_size": 20.3}, "PBEsol against r²SCAN+rVV10": {"on_each_member's_sign": {"agree": 4, "disagree": 0}, "on_each_pair's_order": {"agree": 3, "disagree": 0, "too_close_to_tell": 3}, "mean_difference": -55.0, "mean_absolute_difference_as_percent_of_the_mean_size": 4.5, "mean_absolute_difference_in_changes_between_members_as_percent_of_their_mean_size": 18.8}}}, {"quantity": "the harmonic wavenumber of the highest heavy-atom stretch of OH on A and M, after the step, in cm⁻¹", "methods_and_checks": ["Plane-wave PAW DFT on slabs in VASP 6.6.1, with each method's force constants at its own minimum, for the atoms around the named group alone. In the quantity's name, M stands for an added group's central atom, A for one of the face's own atoms other than C, N, O or a chalcogen, and Hal for a halogen. A mean is over r²SCAN+rVV10's modes of that motion, by our code's assignment, whatever their phase or intensity, so neither it nor a highest mode need be where a member's band peaks. The other methods' modes are matched to those. Anharmonicity, which these values lack, lowers a stretch of H by about 4%, or more if it's hydrogen-bonded. Against 27 measured bands of groups on oxides and nitrides, mostly as powders or films, r²SCAN+rVV10's wavenumbers (with anharmonicity for stretches of H, and otherwise harmonic) are a median 1.5% off, or 27 cm⁻¹, with 11 too high. 25 are within 6%, and the worst is 9% off. Of 24 differences of 20 cm⁻¹ or more between like bands, 19 have the right sign, and their median error is 60%. 2 more measured bands couldn't be matched with a calculated one. 1 hadn't finished, and couldn't turn the verdict. That missed our marks, which were a median of 2.5%, nine in ten within 6%, four signs in five, and differences to 50%."], "members": [{"member": "AlMe₂(OiPr) monomer", "note": "Here it's the highest heavy-atom stretch of OH on Al and Si.", "r²SCAN+rVV10": 818.0, "rev-vdW-DF2": 789.0, "PBEsol": 798.0}, {"member": "AlMe₃ monomer", "note": "Here it's the highest heavy-atom stretch of OH on Al and Si.", "r²SCAN+rVV10": 829.0, "rev-vdW-DF2": 799.0, "PBEsol": 812.0}], "agreement": {"margin": 10.0, "all methods": {"on_each_member's_sign": {"agree": 2, "disagree": 0}, "on_each_pair's_order": {"agree": 0, "disagree": 0, "too_close_to_tell": 1}}, "rev-vdW-DF2 against r²SCAN+rVV10": {"on_each_member's_sign": {"agree": 2, "disagree": 0}, "on_each_pair's_order": {"agree": 0, "disagree": 0, "too_close_to_tell": 1}, "mean_difference": -29.5, "mean_absolute_difference_as_percent_of_the_mean_size": 3.6, "mean_absolute_difference_in_changes_between_members_as_percent_of_their_mean_size": 9.1}, "PBEsol against r²SCAN+rVV10": {"on_each_member's_sign": {"agree": 2, "disagree": 0}, "on_each_pair's_order": {"agree": 1, "disagree": 0}, "mean_difference": -18.5, "mean_absolute_difference_as_percent_of_the_mean_size": 2.2, "mean_absolute_difference_in_changes_between_members_as_percent_of_their_mean_size": 27.3}}}, {"quantity": "the harmonic wavenumber of the highest heavy-atom stretch of OH on A, after the step, in cm⁻¹", "methods_and_checks": ["Plane-wave PAW DFT on slabs in VASP 6.6.1, with each method's force constants at its own minimum, for the atoms around the named group alone. In the quantity's name, M stands for an added group's central atom, A for one of the face's own atoms other than C, N, O or a chalcogen, and Hal for a halogen. A mean is over r²SCAN+rVV10's modes of that motion, by our code's assignment, whatever their phase or intensity, so neither it nor a highest mode need be where a member's band peaks. The other methods' modes are matched to those. Anharmonicity, which these values lack, lowers a stretch of H by about 4%, or more if it's hydrogen-bonded. Against 27 measured bands of groups on oxides and nitrides, mostly as powders or films, r²SCAN+rVV10's wavenumbers (with anharmonicity for stretches of H, and otherwise harmonic) are a median 1.5% off, or 27 cm⁻¹, with 11 too high. 25 are within 6%, and the worst is 9% off. Of 24 differences of 20 cm⁻¹ or more between like bands, 19 have the right sign, and their median error is 60%. 2 more measured bands couldn't be matched with a calculated one. 1 hadn't finished, and couldn't turn the verdict. That missed our marks, which were a median of 2.5%, nine in ten within 6%, four signs in five, and differences to 50%."], "members": [{"member": "AlMe₃ monomer", "note": "Here it's the highest heavy-atom stretch of OH on Si.", "r²SCAN+rVV10": 983.0, "rev-vdW-DF2": 957.0, "PBEsol": 971.0}, {"member": "Al₂Me₆", "note": "Here it's the highest heavy-atom stretch of OH on Si. Its own record lists a doubt.", "r²SCAN+rVV10": 983.0, "rev-vdW-DF2": 957.0, "PBEsol": 976.0}], "agreement": {"margin": 10.0, "all methods": {"on_each_member's_sign": {"agree": 2, "disagree": 0}, "on_each_pair's_order": {"agree": 0, "disagree": 0, "too_close_to_tell": 1}}, "rev-vdW-DF2 against r²SCAN+rVV10": {"on_each_member's_sign": {"agree": 2, "disagree": 0}, "on_each_pair's_order": {"agree": 0, "disagree": 0, "too_close_to_tell": 1}, "mean_difference": -26.0, "mean_absolute_difference_as_percent_of_the_mean_size": 2.6, "mean_absolute_difference_in_changes_between_members_as_percent_of_their_mean_size": null}, "PBEsol against r²SCAN+rVV10": {"on_each_member's_sign": {"agree": 2, "disagree": 0}, "on_each_pair's_order": {"agree": 0, "disagree": 0, "too_close_to_tell": 1}, "mean_difference": -9.5, "mean_absolute_difference_as_percent_of_the_mean_size": 1.0, "mean_absolute_difference_in_changes_between_members_as_percent_of_their_mean_size": null}}}]}